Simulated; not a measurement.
{"formula": "CdCrF6", "space_group": "R-3", "property": "dielectric response", "method": {"name": "r²SCAN+U (U = 1 eV on Cr) finite displacements for the vibrations and the Born charges, by forces and Berry phases, and HSE06 perturbation theory for the electronic permittivity, at 0 K, in its magnetic order", "program": "dft", "known_error": "In our tests of this method on magnetic insulators in which HSE06 gave a value, most of them with a U, the electronic permittivity was typically 5% from the measured one (12 crystals, whose mean errors reached 10%), and the static one typically 7% (15, many measured at room temperature, whose mean errors reached 21%)."}, "notes": ["Perturbation theory here doesn't take r²SCAN with spin, so the electronic permittivity is HSE06's, on the same structure.", "The indices and the reflectance, at normal incidence, hold well below the gap and above the vibrations, and the polarisability is by Clausius and Mossotti's relation. A single permittivity is a mean over directions, and the single index and the reflectance follow from the mean electronic permittivity. The principal indices are listed lowest first, and the birefringence is their spread.", "Tensors have x along a and y in the plane of a and b, and a Born tensor is that of the atom at its site's listed position, with a row for each direction of the field.", "The listed frequencies are harmonic, at Γ and transverse, with each degenerate set given once. Stability away from Γ wasn't calculated.", "The remaining notes are on the crystal's structure and ground state.", "In our tests on five chlorides and bromides, the gap in r²SCAN with a U was up to 1.5 eV too narrow. We have tested no fluoride, whose gap may be several eV too narrow.", "r²SCAN+U can choose the wrong magnetic order, or give one to a crystal that really has none."], "caution": "Some of these results are doubtful; see the notes after them.", "structure": {"cell": {"a": 5.117, "c": 14.096}, "sites": [["Cd", "3a", 0, 0, 0], ["Cr", "3b", 0, 0, 0.5], ["F", "18f", -0.0015, 0.2898, 0.4247]], "relaxed_in": "r²SCAN+U (U = 1 eV on Cr)", "starting_structure": "a measured one from the Crystallography Open Database"}, "values": {"static_permittivity": 6.87, "electronic_permittivity": 2.54, "ionic_permittivity": 4.33, "refractive_index": 1.6, "principal_refractive_indices": [1.588, 1.588, 1.61], "birefringence": 0.023, "reflectance_below_the_gap": 0.053, "electronic_polarisability_Å3_per_formula_unit": 8.64, "static_permittivity_tensor": [[6.54, 0, 0], [0, 6.54, 0], [0, 0, 7.53]], "electronic_permittivity_tensor": [[2.52, 0, 0], [0, 2.52, 0], [0, 0, 2.59]], "born_charges_e": [{"site": "Cd", "mean": 2.69, "tensor": [[2.6, 0.36, 0], [-0.36, 2.6, 0], [0, 0, 2.88]]}, {"site": "Cr", "mean": 4.26, "tensor": [[4.19, -0.47, 0], [0.47, 4.19, 0], [0, 0, 4.41]]}, {"site": "F", "mean": -1.16, "tensor": [[-1.1, 0.54, -0.58], [0.5, -1.16, 0.57], [-0.57, 0.58, -1.21]]}], "infrared_active_frequencies_cm-1": [125, 134, 197, 270, 325, 360, 572, 577], "permittivity_that_each_adds": [1.59, 1.04, 0.17, 0.17, 0.01, 0.13, 0.79, 0.42], "other_optical_frequencies_cm-1": [116, 199, 291, 302, 379, 630], "highest_polar_longitudinal_frequency_cm-1": 714}, "ground_state": {"method": "r²SCAN+U", "program": "dft", "energy_above_hull_meV_per_atom": 0, "magnetic_order": "ferromagnetic", "kind_of_order_is_decided_in_this_method": false}, "notes_on_the_results": {"notes": ["Of the 4.33 that the ions add to the mean permittivity, 1.59 comes from the vibration at 125 cm⁻¹ (kinetic energy 62% F and 35% Cd), 1.04 from that at 134 cm⁻¹ (49% F and 47% Cd) and 0.79 from that at 572 cm⁻¹ (58% F and 42% Cr). The polar vibrations' mean frequency, weighted by what each adds and taken over inverse squares, is 159 cm⁻¹.", "The lowest optical vibration's kinetic energy is 100% F, and the highest one's 100% F.", "Where the gap without exact exchange is narrow or closed, as it is here, HSE06's electronic permittivity can be far off.", "The structure's symmetry forbids piezoelectricity.", "For comparison, the crystal was relaxed again and calculated wholly in PBEsol, with a U of 2.8 eV on Cr. Its volume there is 2.9% larger. Its gap on the k-mesh is then 0.99 eV. That gives a mean electronic permittivity of 2.92 and a static one of 7.52, with the lowest vibration at 103 cm⁻¹. That relaxation, and any run in PBEsol with phonons or Berry phases, count in this record's times, but not in its values.", "The remaining notes are on the crystal's structure and ground state.", "The magnetic order is undecided, since the lowest states are too close to rank with confidence.", "The gap depends on the order: in r²SCAN+U and on the same k-points, another state, with opposed spins and no net moment, has a gap that is 0.11 eV wider."]}, "run_times": {"this_property": ["r²SCAN+U finite-difference Γ-point phonons with their ground state (8 atoms, 6×6×6 k-mesh, spin-polarised): 1.9 min on 16 vCPUs (AMD EPYC).", "r²SCAN+U single point with Berry-phase polarisation, 9 runs (8 atoms, 8×8×8 k-mesh, spin-polarised): 8 to 36 s each on 16 vCPUs (AMD EPYC), summing to 4.3 min.", "HSE06 single point (8 atoms, 98 k-points, spin-polarised): 71 s on 16 vCPUs (AMD EPYC).", "HSE06 DFPT permittivity and Born charges with their ground state (8 atoms, 98 k-points, further k-points of its own for the field's response, spin-polarised): 82 s on 32 vCPUs (AMD EPYC).", "PBEsol+U single point (8 atoms, 98 k-points, spin-polarised): 6 s on 4 vCPUs (AMD EPYC).", "PBEsol+U search for the lowest filling of the orbitals, 2 runs (8 atoms, 25 k-points, spin-polarised, light settings): 3 to 12 s each on 4 vCPUs (AMD EPYC).", "PBEsol+U single point, 5 runs (8 atoms, spin-polarised): from 5 s (4×4×4 k-mesh, light settings) to 17 s (8×8×8 k-mesh) on 4 vCPUs (AMD EPYC), summing to 47 s.", "PBEsol+U relaxation (8 atoms, 200 k-points, spin-polarised, 6 steps): 19 s on 4 vCPUs (AMD EPYC).", "PBEsol+U single point with band energies (8 atoms, 7×7×7 k-mesh, bands at 174 k-points, spin-polarised): 9 s on 16 vCPUs (AMD EPYC).", "PBEsol+U single point with band energies (8 atoms, 7×7×7 k-mesh, bands at 10 k-points, spin-polarised): 10 s on 4 vCPUs (AMD EPYC).", "PBEsol+U DFPT Γ-point phonons, permittivity and Born charges with their ground state (8 atoms, 6×6×6 k-mesh, further k-points of its own for the field's response, spin-polarised): 38 s on 16 vCPUs (AMD EPYC).", "Together these used 3.0 vCPU-hours."]}}